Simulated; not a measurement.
{"subject": "Diffusion of one Ir adatom at a close-packed step of Rh(100)", "series": ["Adatoms at a close-packed step of Rh(100), in which the adatom changes", "Ir adatoms at a close-packed step of metals' fcc (100) faces, in which the substrate's metal changes"], "substrate": "The cell has Rh₈₀ and one adatom, in 10.69 × 12.25 Å at 84°, and is 23.4 Å high. It was cut from the fcc crystal (a = 3.780 Å in PBEsol), with close-packed rows along x, and its lowest 40 atoms are held. The slab is the vicinal (9 1 1) face, whose straight steps have no kinks and lie only four or five rows apart. The clean slab was relaxed in each semilocal method, also from one random shake, which found nothing lower by over 0.02 eV. No other reconstruction was tried, whatever the real face does.", "method": {"PBEsol": "Plane-wave PAW in the DFT code, with a cutoff of 420 eV (the middle of a smooth one), 3 × 3 k-points centred on Γ, Gaussian smearing of 0.15 eV extrapolated to zero, and a dipole correction. Sites and saddles were run without spin, unless a test of each found a lower magnetic state. Each site and saddle is converged to 0.03 eV/Å on DFT's own forces, and each saddle's DFT curvature along its path is negative or nearly zero, unless a doubt says otherwise. Forces had an SCF tolerance of 1e-6 eV an atom, which is looser than the default. Each energy had the default, and the program's search for lower electronic states. In a magnetic slab that search keeps the order of the slab's moments.", "r²SCAN+rVV10": "Converged in the same way at its own lattice constant (+0.2%), with a cutoff of 570 eV. Its points began at PBEsol's, and it had no search of its own for other sites or paths.", "RPBE": "Converged in the same way at its own lattice constant (+1.9%), with a cutoff of 420 eV. Its points began at PBEsol's, and it had no search of its own for other sites or paths.", "search": "The learned potential PET-MAD-S v1.6.0, corrected to this case's 28 PBEsol points, proposed the structures. From 23 unlike places it found 5 sites and traced 5 paths between sites, and 3 exchanges with one surface atom, of which DFT followed the lowest if it came within about 0.6 eV of the hops. Every energy here is DFT's, but which sites a saddle joins, and the stability of each point in other directions, rest on that corrected potential.", "left_out": "The energies have no zero-point or thermal part, and no spin–orbit coupling. The cell is neutral, and the surface has no defects but those named."}, "known_errors": ["Against 5 measured barriers along steps, r²SCAN+rVV10's median error is 35% (0.27 eV), and against 10 measured Ehrlich–Schwoebel barriers it is 0.15 eV (120% of their mean size), with 0.68 eV the worst. PBEsol's are 39% and 136%, and RPBE's 30% and 98%. Always guessing the median measured value would err by 18% and 0.05 eV (44%), so both miss our marks. It was noticed afterwards that one measured descent probably counts from a trap at the step's brink. Counted so, r²SCAN+rVV10's median error falls to 0.10 eV (85%), which still misses. Real steps have kinks, at which descent can be easier. On flat faces, mostly of metals, r²SCAN+rVV10's barriers have a median error of 26% against 87 measurements, which misses our mark of 20%.", "Against 26 measured adsorption energies of metal atoms, nearly all on metals, r²SCAN+rVV10's median error is 26% (0.53 eV; always guessing the measured median gives 15%), and it binds too strongly in 21. That misses our mark of 10%.", "A harder search from other starts, begun on another potential, was made for 7 random cases of this sort (1 slower one had not ended, and may do worse). It changed none of 27 barriers by over 0.03 eV, and 1 more had a value in only one of the searches. Rearranged structures are only met by chance, and it met one over 0.1 eV below the usual search's lowest in none of those cases.", "In 4 random cases at steps, one more layer with a finer k-mesh and more vacuum changed barriers by a mean of 0.02 eV (4% of their mean size) and at most 0.05 eV, and adsorption energies by a mean of 0.01 eV (1% or less of their mean size) and at most 0.01 eV. It changed one case's Ehrlich–Schwoebel barriers by more, from +0.09 to -0.06 eV by a hop, and from -0.07 to -0.16 by exchange. Wider terraces weren't tried. "], "meanings": "An adsorption energy is from the clean slab and the free atom, and is negative where the atom binds. The terrace's hop runs along the step, between the first and second rows behind the edge's own. A barrier for descending counts from the lowest site at the brink, or from the terrace's if the brink has none. An Ehrlich–Schwoebel barrier is the descent's saddle less that of the terrace's hop. In an exchange the adatom takes the place of an atom of the edge, and pushes it out to the step's foot. Exchange on the terrace and along the foot isn't covered, though on some (100) faces it is the terrace's easier move.", "doubts": ["Some of these results are doubtful; see the notes after them."], "energies_eV": {"barrier for hopping on the terrace": {"PBEsol": 1.286, "r²SCAN+rVV10": 1.238, "RPBE": 1.142}, "barrier for hopping along the step's foot": {"PBEsol": 0.95, "r²SCAN+rVV10": 0.918, "RPBE": 0.84}, "barrier for descending by a hop": {"PBEsol": 1.627, "r²SCAN+rVV10": 1.543, "RPBE": 1.354}, "Ehrlich–Schwoebel barrier, by a hop": {"PBEsol": 0.434, "r²SCAN+rVV10": 0.463, "RPBE": 0.303}, "barrier for descending by exchange": {"PBEsol": 0.962, "r²SCAN+rVV10": 0.876, "RPBE": 0.842}, "Ehrlich–Schwoebel barrier, by exchange": {"PBEsol": -0.231, "r²SCAN+rVV10": -0.204, "RPBE": -0.21}, "energy at the step's foot, from the terrace": {"PBEsol": -0.534, "r²SCAN+rVV10": -0.423, "RPBE": -0.368}, "adsorption energy at the step's foot": {"PBEsol": -7.499, "r²SCAN+rVV10": -6.701, "RPBE": -5.775}}, "agreement_between_methods": ["The barrier for hopping along the step's foot spans 0.110 eV among these 3 methods, or 12% of their mean size.", "The adsorption energy at the step's foot spans 1.724 eV among these 3 methods, or 26% of their mean size.", "Of descent by a hop and descent by exchange, descent by exchange is lower in PBEsol, r²SCAN+rVV10 and RPBE.", "They agree on the sign of each energy that more than one of them gives."], "rates_per_second": {"about": "At 25, 100, 250 and 400 °C, for crossing one copy of that saddle from the site that its barrier counts from, by transition-state theory with no tunnelling or recrossing. Every method takes PBEsol's prefactors, which treat the adatom alone, on a held slab, as a quantum harmonic oscillator. The prefactors haven't been checked against measurements, and an error of 0.1 eV in a barrier changes a rate 49-fold at 25 °C and 5.6-fold at 400 °C.", "hopping on the terrace": {"prefactor": "2.1e12, 2.1e12, 2.1e12, 2.1e12 (from vibrations of 3.0, 3.0 and 4.3 THz at the site, and 3.8 and 4.8 THz across the saddle)", "PBEsol": "3.9e-10, 9.1e-6, 8.7e-1, 5.0e2", "r²SCAN+rVV10": "2.5e-9, 4.1e-5, 2.5e0, 1.1e3", "RPBE": "1.1e-7, 8.0e-4, 2.1e1, 6.0e3", "fastest_over_slowest": "2.7e2, 88, 24, 12"}, "hopping along the step's foot": {"prefactor": "3.6e12, 3.6e12, 3.6e12, 3.6e12 (from vibrations of 3.2, 3.3 and 4.4 THz at the site, and 2.8 and 4.7 THz across the saddle)", "PBEsol": "3.2e-4, 5.3e-1, 2.5e3, 2.8e5", "r²SCAN+rVV10": "1.1e-3, 1.4e0, 5.1e3, 4.8e5", "RPBE": "2.3e-2, 1.6e1, 2.9e4, 1.8e6", "fastest_over_slowest": "72, 31, 11, 6.7"}, "descending by a hop": {"prefactor": "2.3e12, 2.3e12, 2.3e12, 2.3e12 (from vibrations of 2.8, 3.1 and 4.4 THz at the site, and 3.3 and 4.9 THz across the saddle)", "PBEsol": "7.2e-16, 2.4e-10, 4.9e-4, 1.5e0", "r²SCAN+rVV10": "1.9e-14, 3.3e-9, 3.1e-3, 6.4e0", "RPBE": "3.0e-11, 1.2e-6, 2.1e-1, 1.7e2", "fastest_over_slowest": "4.1e4, 4.9e3, 4.3e2, 1.1e2"}, "descending by exchange": {"prefactor": "2.1e12, 2.1e12, 2.1e12, 2.1e12 (assumed to be that for hopping on the terrace, so these rates may be tenfold off or more)", "PBEsol": "1.2e-4, 2.2e-1, 1.2e3, 1.3e5", "r²SCAN+rVV10": "3.3e-3, 3.1e0, 7.8e3, 5.9e5", "RPBE": "1.2e-2, 9.0e0, 1.6e4, 1.1e6", "fastest_over_slowest": "1.1e2, 42, 14, 7.9"}}, "sites_and_saddles_in_PBEsol": {"terrace site": {"nearest_neighbours_A": "1 Rh at 2.46, 1 Rh at 2.47, 2 Rh at 2.48", "distance_beyond_the_edge's_row_A": -3.93, "height_over_the_edge's_row_A": 1.67, "most_displaced_atom_of_the_slab": "Rh, by 0.09 Å", "adatom's_Bader_charge_e": -0.14, "adatom's_Hirshfeld_moment_muB": 0.0, "change_in_the_work_function_eV": -0.15, "atoms_around_the_adatom_A": "Ir 0.00 0.00 0.00; Rh -1.38 1.56 -1.32; Rh 1.38 1.56 -1.32; Rh 1.37 -1.14 -1.72; Rh -1.36 -1.14 -1.73; Rh 0.00 0.48 -3.39"}, "saddle on the terrace": {"energy_over_the_terrace_site_eV": 1.286, "nearest_neighbours_A": "2 Rh at 2.31", "distance_beyond_the_edge's_row_A": -3.96, "height_over_the_edge's_row_A": 1.8, "most_displaced_atom_of_the_slab": "Rh, by 0.23 Å", "adatom's_Bader_charge_e": -0.14, "adatom's_Hirshfeld_moment_muB": 0.0, "change_in_the_work_function_eV": -0.16, "adatom's_rough_share_of_the_motion_along_the_path": 0.95, "atoms_around_the_adatom_A": "Ir 0.00 0.00 0.00; Rh 0.00 1.79 -1.45; Rh 0.00 -1.25 -1.94; Rh -2.66 -1.06 -1.88; Rh 2.67 -1.06 -1.88; Rh 2.68 1.59 -1.49; Rh -2.67 1.59 -1.49; Rh -1.33 0.52 -3.48; Rh 1.33 0.52 -3.48"}, "site at the brink": {"energy_over_the_terrace_site_eV": 0.093, "nearest_neighbours_A": "2 Rh at 2.48, 2 Rh at 2.49", "distance_beyond_the_edge's_row_A": -1.28, "height_over_the_edge's_row_A": 1.67, "most_displaced_atom_of_the_slab": "Rh, by 0.08 Å", "adatom's_Bader_charge_e": -0.16, "adatom's_Hirshfeld_moment_muB": 0.0, "change_in_the_work_function_eV": -0.14, "atoms_around_the_adatom_A": "Ir 0.00 0.00 0.00; Rh 1.37 -1.11 -1.74; Rh -1.37 -1.11 -1.74; Rh -1.38 1.52 -1.40; Rh 1.38 1.52 -1.40; Rh 0.00 0.50 -3.41"}, "saddle of the descent by a hop": {"energy_over_the_terrace_site_eV": 1.72, "nearest_neighbours_A": "2 Rh at 2.32", "distance_beyond_the_edge's_row_A": 0.96, "height_over_the_edge's_row_A": 1.63, "most_displaced_atom_of_the_slab": "Rh, by 0.15 Å", "adatom's_Bader_charge_e": -0.15, "adatom's_Hirshfeld_moment_muB": 0.0, "change_in_the_work_function_eV": -0.15, "adatom's_rough_share_of_the_motion_along_the_path": 0.95, "atoms_around_the_adatom_A": "Ir 0.00 0.00 0.00; Rh 1.46 -0.67 -1.67; Rh -1.46 -0.66 -1.67; Rh 0.00 0.96 -3.21; Rh 0.00 -1.72 -3.71; Rh 1.35 -3.28 -2.12; Rh -1.35 -3.28 -2.12"}, "saddle of the descent by exchange": {"energy_over_the_terrace_site_eV": 1.055, "nearest_neighbours_A": "1 Rh at 2.33, 1 Rh at 2.36, 1 Rh at 2.41, 1 Rh at 2.62", "distance_beyond_the_edge's_row_A": -0.93, "height_over_the_edge's_row_A": 1.13, "most_displaced_atom_of_the_slab": "Rh, by 0.97 Å, with its neighbours 1 Ir at 2.33, 1 Rh at 2.47, 1 Rh at 2.55, 1 Rh at 2.61 Å", "adatom's_Bader_charge_e": -0.14, "adatom's_Hirshfeld_moment_muB": 0.0, "change_in_the_work_function_eV": 0.03, "adatom's_rough_share_of_the_motion_along_the_path": 0.42, "atoms_around_the_adatom_A": "Ir 0.00 0.00 0.00; Rh -1.22 1.91 -0.53; Rh -1.03 -1.69 -1.30; Rh 1.90 1.14 -0.94; Rh 1.72 -1.52 -1.27; Rh 0.38 0.07 -2.88; Rh -2.26 0.08 -2.88; Rh 0.38 2.74 -2.42; Rh -3.62 1.15 -0.96; Rh -3.64 -1.51 -1.34"}, "site at the step's foot": {"energy_over_the_terrace_site_eV": -0.534, "nearest_neighbours_A": "2 Rh at 2.49, 2 Rh at 2.52, 1 Rh at 2.62", "distance_beyond_the_edge's_row_A": 2.67, "height_over_the_edge's_row_A": -0.11, "most_displaced_atom_of_the_slab": "Rh, by 0.09 Å", "adatom's_Bader_charge_e": -0.13, "adatom's_Hirshfeld_moment_muB": 0.0, "change_in_the_work_function_eV": -0.02, "atoms_around_the_adatom_A": "Ir 0.00 0.00 0.00; Rh 1.38 -1.02 -1.81; Rh -1.38 -1.03 -1.81; Rh -1.36 1.61 -1.38; Rh 1.36 1.61 -1.38; Rh 0.00 -2.60 -0.28; Rh 0.00 0.59 -3.47; Rh 2.69 -2.67 -0.28; Rh -2.69 -2.67 -0.28"}, "saddle along the step's foot": {"energy_over_the_terrace_site_eV": 0.416, "nearest_neighbours_A": "1 Rh at 2.39, 2 Rh at 2.53, 1 Rh at 2.66", "distance_beyond_the_edge's_row_A": 2.34, "height_over_the_edge's_row_A": 0.22, "most_displaced_atom_of_the_slab": "Rh, by 0.23 Å", "adatom's_Bader_charge_e": -0.14, "adatom's_Hirshfeld_moment_muB": 0.0, "change_in_the_work_function_eV": -0.02, "adatom's_rough_share_of_the_motion_along_the_path": 0.92, "atoms_around_the_adatom_A": "Ir 0.00 0.00 0.00; Rh -0.23 -0.68 -2.27; Rh 1.12 -2.20 -0.55; Rh -0.22 1.93 -1.61; Rh -1.53 -2.12 -0.53; Rh 2.47 -0.59 -2.06; Rh 2.46 2.01 -1.71; Rh -2.92 -0.61 -2.08; Rh -2.91 2.00 -1.73; Rh 1.13 0.98 -3.75; Rh -0.23 -3.31 -2.54; Rh -1.58 0.98 -3.76"}}, "clean_surface": {"work_function_eV": {"PBEsol": 5.1, "r²SCAN+rVV10": 5.05, "RPBE": 4.79}, "largest_Hirshfeld_moment_of_an_atom_muB": {"PBEsol": 0.0, "r²SCAN+rVV10": 0.63, "RPBE": 0.0}}, "free_atom": {"moment_muB": {"PBEsol": 3.0, "r²SCAN+rVV10": 3.0, "RPBE": 3.0}}, "notes_on_the_results": {"doubts": ["For the terrace site, saddle on the terrace, site at the brink, saddle of the descent by a hop, saddle of the descent by exchange, site at the step's foot, saddle along the step's foot and clean slab, the program warned in r²SCAN+rVV10 that it couldn't confirm the electronic state as the lowest.", "The clean slab is magnetic in r²SCAN+rVV10 (up to 0.63 μB on an atom), but not in PBEsol and RPBE. That magnetism may be an error of the functional, which its values then carry."]}, "run_times": ["r²SCAN+rVV10 relaxation of a bulk metal in the DFT code (1 atoms): 9 s on 8 vCPUs (AMD EPYC).", "r²SCAN+rVV10 relaxation of a clean slab (80 atoms): 2,379 s on 16 vCPUs (AMD EPYC).", "PBEsol relaxation of a bulk metal in the DFT code (1 atoms): 8 s on 8 vCPUs (AMD EPYC).", "PBEsol relaxation of a clean slab, 2 runs (80 atoms): 96 to 329 s each on 16 vCPUs (AMD EPYC).", "search for sites and paths on the learned potential PET-MAD-S v1.6.0 (81 atoms): 231 s on 8 vCPUs (Intel Xeon).", "PBEsol single points that steer the search in the DFT code, 5 runs (81 atoms): 220 to 659 s each on 16 vCPUs (AMD EPYC, AMD EPYC 9755, Intel Xeon).", "search for sites and paths on the learned potential PET-MAD-S v1.6.0, corrected to the DFT points so far, 2 runs (81 atoms): 541 to 562 s each on 8 vCPUs (AMD EPYC).", "PBEsol points that settle a minimum, and its search for lower states, in the DFT code, 3 runs (81 atoms): 494 to 918 s each on 16 vCPUs (AMD EPYC 9755, Intel Xeon, Intel Xeon 6975P-C).", "PBEsol points that settle a saddle, and its search for lower states, in the DFT code, 4 runs (81 atoms): 461 to 1,192 s each on 16 vCPUs (AMD EPYC, AMD EPYC 9755, Intel Xeon).", "PBEsol single point of a clean slab, with the search for lower states, in the DFT code (80 atoms): 294 s on 16 vCPUs (AMD EPYC).", "PBEsol states of a free atom in the DFT code (1 atoms): 30 s on 8 vCPUs (AMD EPYC).", "PBEsol single points for the adatom's vibrations in the DFT code, 6 runs (81 atoms): 169 to 536 s each on 16 vCPUs (AMD EPYC, AMD EPYC 9755, Intel Xeon).", "r²SCAN+rVV10 single point of a clean slab, with the search for lower states, in the DFT code (80 atoms): 6,137 s on 16 vCPUs (AMD EPYC).", "r²SCAN+rVV10 states of a free atom in the DFT code (1 atoms): 242 s on 8 vCPUs (AMD EPYC).", "r²SCAN+rVV10 points that settle a minimum, and its search for lower states, in the DFT code, 3 runs (81 atoms): 4,946 to 17,395 s each on 16 vCPUs (AMD EPYC 9755, Intel Xeon).", "r²SCAN+rVV10 points that settle a saddle, and its search for lower states, in the DFT code, 4 runs (81 atoms): 3,359 to 16,228 s each on 16 vCPUs (AMD EPYC, Intel Xeon).", "RPBE relaxation of a bulk metal in the DFT code (1 atoms): 8 s on 8 vCPUs (AMD EPYC).", "RPBE relaxation of a clean slab, 2 runs (80 atoms): 199 to 441 s each on 16 vCPUs (AMD EPYC).", "RPBE single point of a clean slab, with the search for lower states, in the DFT code (80 atoms): 369 s on 16 vCPUs (AMD EPYC).", "RPBE states of a free atom in the DFT code (1 atoms): 49 s on 8 vCPUs (AMD EPYC).", "RPBE points that settle a minimum, and its search for lower states, in the DFT code, 3 runs (81 atoms): 798 to 1,100 s each on 16 vCPUs (AMD EPYC 9755, Intel Xeon, Intel Xeon 6975P-C).", "RPBE points that settle a saddle, and its search for lower states, in the DFT code, 4 runs (81 atoms): 592 to 1,232 s each on 16 vCPUs (AMD EPYC, Intel Xeon)."]}